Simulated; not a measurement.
{"molecule": "NbO2Br", "what": "The cross section and rate for the ionisation of bromodioxoniobium by electrons, with its polarisability, in the gas", "formula": "BrNbO2", "about": "Each species is calculated as one molecule in vacuum, in its lowest form found. Molecules are chosen to fill series, and some have never been made.", "series": ["The ions of MO2Br, in the gas", "The ions of NbO2X, in the gas", "The ions of NbOₙBr, in the gas"], "method": {"structure": "The lowest form found of the neutral, a singlet, from starts that the learned potential OrbMol-v2 proposed. It was relaxed in ωB97X-D3(BJ), in PySCF.", "cross_section": "The binary-encounter-Bethe (BEB) model of Kim and Rudd (Phys. Rev. A 50, 3954), a formula with no fitted constant, on the binding and kinetic energies of Hartree–Fock orbitals from PySCF 2.15.1. Those are in def2-TZVP. The level with the largest share (97%) of the orbital that ωB97X-D3(BJ)'s ion lacks is moved to ωB97M-V's vertical ionisation energy, as is any that lies above that, and the others keep Hartree–Fock's energies, which are often too deep. The rates depend strongly on those levels, so they're rougher than the peak. It's the total over all the ions that a collision gives, but leaves out excitation followed by autoionisation. Orbitals of like energies are listed together. Atoms beyond Ne have that basis uncontracted, and SBKJC core potentials, after Huo and Kim (Chem. Phys. Lett. 319, 576). Ionisation from those cores is left out.", "on_G₀W₀'s_levels": "The same sum, on ωB97X-D3(BJ)'s orbitals in that basis, with their binding energies from PySCF's G₀W₀ (density-fitted, by analytic continuation), and with no level moved. Each estimates a band of the photoelectron spectrum, without spin–orbit coupling, though beyond about 20 eV a real band often breaks up into satellites. Levels that DFT puts deeper than 40 eV only keep DFT's energies, and are marked so. A level's make-up is Löwdin's, in the free atoms' orbitals.", "dipole_and_polarisability": "ωB97M-V without its VV10 term, in PySCF, with all electrons in x2c-TZVPPall and diffuse functions. The polarisability is the electronic part alone, from the dipole in small static fields."}, "checks_against_measurements": ["On 1 measured peak cross section of a transition metal's compound, BEB on Hartree–Fock's levels is off by 0.30 Å² (2.0%), but that is too few to judge. BEB on G₀W₀'s levels is off by 9.7%.", "The rates, and the cross sections away from the peak, aren't checked.", "On 23 measured first photoelectron bands of transition metals' compounds (mostly closed shells), G₀W₀ is off by a mean of 0.25 eV (2.6%) and at most 0.7 eV, which passes the limit of 5% that was set beforehand. Their deeper levels aren't checked.", "On 16 measured polarisabilities (of hydrides, halides, three metallocenes and OsO4), ωB97M-V is off by a mean of 0.31 Å³ (3.6%), which passes the limit of 6% that was set beforehand, as do its trends. It had no case like this one, so this counts as unchecked."], "doubts": ["Some of these results are doubtful; see the notes after them."], "vertical_ionisation_energy_eV": {"ωB97M-V": 11.09, "PBE0-D3(BJ)": 10.82, "r²SCAN-D4": 10.58, "B2GP-PLYP-D3(BJ)": 11.39, "CCSD(T)": 11.14}, "Hartree–Fock_orbitals_[binding_eV,kinetic_eV,electrons]": [[11.9, 21.5, 4], [12.8, 31.5, 2], [12.9, 62.9, 2, "moved to the ionisation energy"], [13.9, 55.9, 2], [14.5, 48.1, 4], [15.6, 60.5, 2], [16.1, 53.4, 2], [28.1, 14.2, 2], [33.1, 82.1, 4], [49.4, 45.8, 4], [50.4, 45.1, 2], [78.6, 30.8, 2], [559.9, 794.6, 4]], "BEB_cross_section_Å²": {"12 eV": 0.0903, "15 eV": 1.2, "20 eV": 3.62, "30 eV": 6.79, "50 eV": 9.42, "70 eV": 10.1, "100 eV": 10.1, "200 eV": 8.25, "500 eV": 4.99, "1000 eV": 3.06}, "its_peak": {"eV": 80, "Å²": 10.2}, "BEB_rate_coefficient_for_Maxwellian_electrons_m³_per_s": {"kT = 2 eV": {"value": 1.6e-16, "with_the_methods'_highest_and_lowest_ionisation_energies": [1.5e-16, 1.7e-16]}, "kT = 3 eV": {"value": 1.6e-15, "with_the_methods'_highest_and_lowest_ionisation_energies": [1.6e-15, 1.7e-15]}, "kT = 5 eV": {"value": 1.2e-14, "with_the_methods'_highest_and_lowest_ionisation_energies": [1.2e-14, 1.3e-14]}, "kT = 10 eV": {"value": 6.7e-14, "with_the_methods'_highest_and_lowest_ionisation_energies": [6.7e-14, 6.9e-14]}}, "on_G₀W₀'s_levels": {"G₀W₀_levels_[binding_eV,kinetic_eV,electrons,make-up]": [[11.1, 26.6, 4, "82% Br 4p"], [11.3, 62.5, 2, "90% O 2p"], [11.9, 32.8, 2, "61% Br 4p, 31% O 2p"], [12.6, 56.8, 2, "62% O 2p, 21% Nb 4d"], [13.1, 44.3, 2, "49% O 2p, 23% Nb 4d"], [13.4, 52.3, 2, "64% O 2p, 33% Nb 4d"], [13.7, 59.7, 2, "63% O 2p, 24% Nb 4d"], [14.1, 52.1, 2, "63% O 2p, 31% Nb 4d"], [23.8, 14.7, 2, "92% Br 4s"], [27.7, 83.8, 4, "80% O 2s"], [44.0, 45.2, 6, "94% Nb 4p", "DFT's"], [68.9, 30.9, 2, "96% Nb 4s", "DFT's"], [523.4, 793.9, 4, "100% O 1s", "DFT's"]], "BEB_cross_section_Å²": {"12 eV": 0.262, "15 eV": 1.82, "20 eV": 4.56, "30 eV": 8.03, "50 eV": 10.9, "70 eV": 11.6, "100 eV": 11.4, "200 eV": 9.29, "500 eV": 5.58, "1000 eV": 3.41}, "its_peak": {"eV": 78, "Å²": 11.7}, "BEB_rate_coefficient_for_Maxwellian_electrons_m³_per_s": {"kT = 2 eV": 2.4e-16, "kT = 3 eV": 2.3e-15, "kT = 5 eV": 1.6e-14, "kT = 10 eV": 8.1e-14}, "agreement": "Its first level, at 11.04 eV, is 1% below ωB97M-V's vertical ionisation energy without its spin–orbit shift. Its peak is 14% above that on Hartree–Fock's levels, and its rate at kT = 3 eV is 38% above theirs."}, "in_ωB97M-V": {"dipole_moment_D": 4.02, "mean_polarisability_Å³": 9.32}, "atoms_in_ωB97X-D3(BJ)_Å": "Nb 0.000 0.000 0.000; O -0.298 1.166 -1.194; O -1.079 0.293 1.275; Br 2.369 -0.366 0.620", "notes_on_the_results": {"doubts": ["In the reference determinant of B2GP-PLYP-D3(BJ), NbO2Br⁺ at the neutral's structure is a mixture of spins (⟨S²⟩ is 0.92, against 0.75 for a pure doublet), which makes B2GP-PLYP-D3(BJ) less sure."]}, "run_times": ["ωB97X-D3(BJ) relaxations of a neutral species, with its vibrations, and its single points in four functionals and with spin–orbit coupling, and its ions at that structure, its Hartree–Fock orbitals and its dipole in small fields, in PySCF (4 atoms): 484 s on 4 vCPUs (AMD EPYC).", "ωB97X-D3(BJ) single points of a neutral and its cation, with the neutral's Hartree–Fock orbitals and G0W0 levels, in PySCF (4 atoms): 78 s on 4 vCPUs (AMD EPYC)."]}